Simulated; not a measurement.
{"formula": "Tl3RuBr2F6", "space_group": "C2/m", "property": "relaxed structure and formation energy", "method": {"name": "r²SCAN", "program": "our DFT code", "known_error": "On oxides and halides in our tests, it missed measured formation enthalpies by 0.07 eV per atom and volumes by 1% on average. Its competing phases and elements may have used any of our builds. Put on one zero, their energies agreed within 0.13 meV per atom in nine of ten, but about one magnetic run in fifty ended in another state."}, "notes": ["The values with spin–orbit coupling rest on a further run, with no atom moved and the spins started along c. All the others leave it out. In our tests on six compounds, our DFT code and VASP differed by 0.01 eV per atom on average in the coupling's effect on the formation energy.", "The hull is built from a list of measured and predicted phases of these elements, in the same method. Most of those were relaxed by a learned potential and then loosely by DFT, which in a few left the potential's cell as it was.", "In our tests the cohesive energies of 22 transition metals missed by 0.4 eV per atom on average, and a compound carries its elements' errors in proportion.", "Without spin–orbit coupling, which lowers free atoms of Tl, Pb, Bi and Po, the cohesive energy is too high.", "A label such as Tl1 counts that element's sites, in the structure's order.", "The formation energy is relative to hcp Tl, hcp Ru, solid Br₂ and F₂ molecules.", "Our list of phases has no other structure of this formula, so none was compared.", "Without a U, r²SCAN can turn an insulating oxide or halide with moments into a metal.", "The magnetic orders were compared without spin–orbit coupling, which is strong on Ru, and can change which is lowest.", "r²SCAN can give a metal moments that are too large, or that the real one lacks, and can choose the wrong order."], "caution": "Some of these results are doubtful; see the notes after them.", "structure": {"cell": {"a": 15.51, "b": 7.634, "c": 5.028, "beta": 91.71}, "sites": [["Tl", "2a", 0, 0, 0], ["Tl", "4f", 0.25, 0.25, 0.5], ["Ru", "2d", 0, 0.5, 0.5], ["Br", "4i", 0.2033, 0, 0.0011], ["F", "4i", 0.3912, 0, 0.6569], ["F", "8j", 0.0409, 0.3228, 0.73]], "relaxed_in": "r²SCAN", "before_relaxation": {"source": "a calculated one from the Alexandria database", "space_group": "C2/m", "cell": {"a": 15.778, "b": 7.723, "c": 5.07, "beta": 92.04}, "sites": [["Tl", "2a", 0, 0, 0], ["Tl", "4f", 0.25, 0.25, 0.5], ["Ru", "2d", 0, 0.5, 0.5], ["Br", "4i", 0.203, 0, 0.0019], ["F", "4i", 0.3903, 0, 0.654], ["F", "8j", 0.0409, 0.321, 0.7323]]}}, "values": {"formation_energy_eV_per_atom": -1.663, "energy_above_hull_meV_per_atom": 77, "cohesive_energy_eV_per_atom": 3.37, "band_gap_eV": 0.0, "states_at_fermi_level_per_eV_per_atom": 0.2, "unenhanced_sommerfeld_coefficient_mJ_per_K2_per_mol_of_atoms": 0.47, "density_g_per_cm3": 5.51, "volume_Å3_per_atom": 24.8, "magnetic_order": "antiferromagnetic", "kind_of_order_is_decided_in_this_method": false, "net_moment_μB_per_formula_unit": 0.0, "formation_energy_with_spin_orbit_eV_per_atom": -1.619, "band_gap_with_spin_orbit_eV": 0.0, "states_at_fermi_level_with_spin_orbit_per_eV_per_atom": 0.23, "dimensions_of_bonding": 3, "is_polar": false, "nearest_neighbours_Å": {"Ru–F": 1.88, "Tl–F": 2.89, "Tl–Br": 3.15}, "neighbours": {"Tl1": "4 F at 2.89 Å and 2 Br at 3.15 Å", "Tl2": "4 F (2 at 2.99 and 2 at 3.52 Å) and 4 Br (2 at 3.22 and 2 at 3.26 Å)", "Ru": "6 F at 1.88 Å [RuF₆ octahedron]", "Br": "5 Tl (1 at 3.15, 2 at 3.22 and 2 at 3.26 Å)", "F1": "1 Ru at 1.88 Å and 2 Tl at 2.99 Å", "F2": "1 Ru at 1.88 Å and 2 Tl at 2.89 and 3.52 Å"}, "shortest_distances_of_other_pairs_Å": {"Tl–Tl": 3.82}, "lowest_mixture_of_other_formulas": [{"formula": "Tl2RuF6", "space_group": "P-3m1", "share_of_atoms": 0.75, "formation_energy_eV_per_atom": -2.069, "structure_is_from": "OQMD"}, {"formula": "TlBr2", "space_group": "Pnna", "share_of_atoms": 0.25, "formation_energy_eV_per_atom": -0.753, "structure_is_from": "the Materials Project"}], "energy_above_that_mixture_meV_per_atom": 77}, "notes_on_the_results": {"notes": ["DFT reaches this structure both by itself and after a learned potential has taken the relaxation's first steps. No distortion of lower symmetry was looked for, except any that an order of spins or orbitals brings, so the crystal may be unstable against one.", "The states at the Fermi level are averaged over about 0.1 eV. Its bands overlap so little that this average may be what gives it most of them, so they and the Sommerfeld coefficient are only rough.", "Through its 2 Br and 4 F, Tl1 shares edges with 4 Tl, and corners with 4 Tl (Tl–Br–Tl 102°) and 4 Ru. Through its 4 Br and 4 F, Tl2 shares faces with 2 Tl, edges with 4 Tl and 2 Ru, and corners with 6 Tl. Through its 6 F, Ru shares edges with 4 Tl, and corners with 4 Tl.", "The magnetic order is undecided, since the lowest states are too close to rank with confidence.", "Any gap is under 0.05 eV, as the valence and conduction bands touch or nearly do.", "With spin–orbit coupling any gap is at most 0.02 eV."]}, "run_times": {"relaxation_and_ground_state": ["The learned potential PET-MAD, first guess at the structure, which DFT may not use (12 atoms): 11 s on 4 vCPUs (Intel Xeon).", "Our DFT code, r²SCAN single point, 6 runs (12 atoms): from 13 s (36 k-points, spin-polarised) to 33 s (32 k-points, spin-polarised) on 4 vCPUs (Intel Xeon), summing to 2.6 min.", "Our DFT code, r²SCAN single point, 6 runs (24 atoms, spin-polarised, light settings): from 9 s (32 k-points) to 16 s (36 k-points) on 16 vCPUs (Intel Xeon), summing to 80 s.", "Our DFT code, r²SCAN relaxation, 6 runs (spin-polarised): from 15 s (12 atoms, 128 k-points, 2 steps) to 2.3 min (24 atoms, 192 k-points, 4 steps) on 16 vCPUs (Intel Xeon), summing to 4.6 min.", "Our DFT code, r²SCAN single point with band energies, 3 runs (24 atoms, 192 k-points, spin-polarised): from 52 s (bands at 30 k-points) to 3.8 min (bands at 246 k-points) on 16 vCPUs (Intel Xeon), summing to 5.9 min.", "Our DFT code, r²SCAN single point with density of states (24 atoms, 36 k-points, 288-point k-mesh for the density of states, spin-polarised): 66 s on 16 vCPUs (Intel Xeon).", "Our DFT code, r²SCAN+SOC single point with density of states (24 atoms, 36 k-points, 288-point k-mesh for the density of states): 23 min on 16 vCPUs (Intel Xeon).", "Our DFT code, r²SCAN+SOC single point with band energies (24 atoms, 36 k-points, bands at 16 k-points): 2.5 min on 16 vCPUs (Intel Xeon).", "Together these used 10 vCPU-hours."]}}